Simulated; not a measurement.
{"formula": "Ir2CuAl4", "space_group": "R-3m", "property": "vacancy", "of": {"defect": "Cu vacancy", "charge": 0}, "method": {"name": "r²SCAN supercell, relaxed in a fixed cell", "program": "dft", "known_error": "In 25 pure metals the vacancy's energy was 0.3 eV from the measured one on average and up to 1.1 eV off; no alloy or metallic compound was checked, and of magnetic compounds only two oxides, whose O vacancies were 0.3 and 0.9 eV too high."}, "notes": ["It is in a supercell of 49 atoms that repeats every 9.3 Å.", "In the compound the chemical potential of Cu is at most its element's, and wherever it is lower, the vacancy costs less by as much.", "The values leave out spin–orbit coupling."], "structure": {"cell": {"a": 4.211, "c": 19.974}, "sites": [["Ir", "6c", 0, 0, 0.2558], ["Cu", "3a", 0, 0, 0], ["Al", "6c", 0, 0, 0.1305], ["Al", "6c", 0, 0, 0.3871]], "relaxed_in": "r²SCAN", "starting_structure": "a calculated one from the Alexandria database"}, "values": {"formation_energy_with_its_atom_put_in_its_element_eV": 0.65, "the_same_with_no_atom_moved_eV": 0.9, "element_as": "fcc Cu (space group Fm-3m)", "change_of_net_moment_muB": 0.0}, "ground_state": {"method": "r²SCAN", "program": "dft", "energy_above_hull_meV_per_atom": 20, "magnetic_order": "none"}, "notes_on_the_results": {"notes": ["Relaxing moves the nearest atoms: 8 Al by 0.11 Å inwards on average; 6 Ir by 0.07 Å outwards.", "A learned potential (PET-OMat) gave DFT its first guess, and found no other low minimum by pushing the atoms around this vacancy."]}, "run_times": {"this_property": ["The learned potential PET-OMat, relaxations of a supercell with a vacancy (48 atoms, 1 defect position): 27 s on 16 vCPUs (AMD EPYC).", "r²SCAN relaxation in a fixed cell, 2 runs (3×3×3 k-mesh): 13 s (48 atoms, 6 steps) and 18 s (49 atoms, 5 steps) on 16 vCPUs.", "r²SCAN single point, 4 runs (48 atoms): from 10 s (3×3×3 k-mesh) to 38 s (243 k-points) on 16 vCPUs (AMD EPYC), summing to 84 s.", "r²SCAN single point, 2 runs (7 atoms): 5 s (189 k-points) and 14 s (1,701 k-points) on 4 vCPUs (AMD EPYC).", "Together these used 39 vCPU-minutes.", "Its runs, timed or not, include those on the perfect crystal, but not any shared ones behind its element's energy."]}}